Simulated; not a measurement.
{"formula": "La4GeCBi", "space_group": "Cmcm", "property": "magnetic ground state among collinear orders", "method": {"name": "r²SCAN", "program": "dft", "known_error": "On metals with no moment on V to Ni or in an f shell in our tests, it told rightly whether a magnet has a net moment or is an antiferromagnet in 4 of 7, gave moments to 7 of 18 that have no magnetic order, and made weak magnets' moments several times too large. Its competing phases and elements may have used any of our builds. Put on one zero, their energies agreed within 0.13 meV per atom in nine of ten, but about one magnetic run in fifty ended in another state."}, "notes": ["The moments are spins alone, and a site's is that within a sphere whose radius is about 0.4 of its atom's shortest bond.", "A label such as La1 counts that element's sites, in the structure's order.", "The values with spin–orbit coupling rest on a further run, with no atom moved and the spins started along c. All the others leave it out.", "The polarisation is averaged over about 0.1 eV."], "caution": "Some of these results are doubtful; see the notes after them.", "structure": {"cell": {"a": 7.1, "b": 16.947, "c": 7.114}, "sites": [["La", "4c", 0, 0.0686, 0.25], ["La", "4c", 0, 0.4122, 0.25], ["La", "8d", 0.25, 0.25, 0], ["Ge", "4c", 0, 0.8857, 0.25], ["C", "4c", 0, 0.272, 0.25], ["Bi", "4c", 0, 0.6092, 0.25]], "relaxed_in": "r²SCAN", "starting_structure": "a calculated one from the Alexandria database"}, "values": {"magnetic_order": "ferromagnetic", "kind_of_order_is_decided_in_this_method": false, "net_moment_μB_per_formula_unit": 0.37, "magnetisation_T": 0.02, "site_moments_μB": {"La1": 0.11}, "spin_polarisation_at_fermi_level_percent": 33, "with_spin_orbit": {"net_spin_moment_μB_per_formula_unit": 0.36}, "without_it_on_the_same_k_points": {"net_spin_moment_μB_per_formula_unit": 0.36}, "list_of_orders": [{"order": "parallel spins", "energy_meV_per_magnetic_atom": 0}, {"order": "no moments", "energy_meV_per_magnetic_atom": 8.1}]}, "ground_state": {"method": "r²SCAN", "program": "dft", "energy_above_hull_meV_per_atom": 89}, "notes_on_the_results": {"notes": ["By their coarse meshes of k-points, the list's energies can be several meV off.", "The magnetic order is undecided, since a rougher run with opposed spins, which are slight within the atomic spheres, ended near or below parallel spins and wasn't followed up. The values are for the lowest of the other states. DFT often gives a metal weak moments that the real one lacks, so this one's may not be real.", "No state is clearly lower than this one, of those found from seven collinear starts. The list's distances and energies, per magnetic atom, are from rougher runs with fewer k-points, on the structure relaxed from parallel spins. With the full k-points, and relaxed only where that promised a gain, the best other state lies 8.6 meV per magnetic atom higher. Most of the moment lies outside the spheres of the atoms that count as magnetic, so these energies aren't couplings between those atoms' spins. One rougher run, whose opposed spins are slight within the atomic spheres, ended 1.8 meV per magnetic atom above parallel spins, and isn't counted among the other states. So parallel spins may lead by less or not at all. The atoms that count as magnetic here are 1/4 of the La."]}}